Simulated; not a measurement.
{"material": "amorphous Ti₅₀Zr₅₀", "nominal_atomic_percent": {"Ti": 50.0, "Zr": 50.0}, "how_its_cells_were_made": "The learned potential PET-MAD-S 1.6 cooled 6 melts of about 100 atoms (starting temperature 1700 to 1800 K) at 14 to 120 K/ps, with its pressure corrected to DFT's, to 45% of their starting temperature, and then to 300 K in a few ps. VASP, in r²SCAN at one k-point, without spin, then relaxed each glass's atoms and volume at 0 K. So fast a quench leaves more disorder than a real glass has, and the composition may really crystallise or unmix.", "cell": "Number 1 of 4. One cell's values scatter about the glass's.", "atoms_in_the_cell": {"Ti": 50, "Zr": 50}, "structure": {"method": "A learned potential's quench, relaxed in r²SCAN by VASP.", "cubic_cell_side_angstrom": 12.67, "positions_angstrom": {"Ti": [[2.92, 4.21, 8.54], [5.09, 1.15, 4.83], [9.06, 1.96, 1.12], [0.46, 7.27, 5.29], [11.94, 6.38, 9.38], [3.03, 9.82, 8.59], [5.7, 3.79, 4.72], [1.95, 6.37, 10.47], [10.87, 2.44, 2.94], [6.88, 2.97, 9.49], [9.11, 9.58, 2.57], [6.48, 1.51, 11.89], [6.35, 6.51, 4.97], [1.07, 12.12, 4.04], [4.27, 2.12, 10.44], [4.12, 12.31, 9.31], [2.96, 2.8, 5.93], [10.8, 12.57, 12.54], [2.53, 10.99, 11.2], [9.46, 6.91, 12.2], [2.38, 3.81, 11.33], [8.28, 10.49, 10.52], [4.79, 1.77, 7.63], [10.23, 4.64, 10.9], [7.3, 2.27, 6.65], [4.52, 3.25, 0.24], [6.47, 8.82, 2.82], [6.79, 9.33, 5.48], [0.14, 11.26, 11.77], [10.37, 5.88, 7.26], [1.06, 11.68, 8.82], [2.1, 1.64, 9.01], [11.73, 2.47, 12.33], [12.36, 6.12, 12.07], [6.94, 8.08, 10.35], [11.51, 11.36, 7.11], [8.88, 11.13, 4.79], [10.11, 12.23, 2.48], [12.32, 10.63, 1.88], [10.59, 2.9, 5.74], [0.14, 0.74, 1.81], [11.16, 0.27, 4.78], [8.39, 4.85, 6.23], [10.62, 11.22, 9.84], [7.69, 7.47, 7.41], [7.6, 9.15, 0.29], [4.43, 0.32, 0.44], [2.15, 11.4, 1.47], [5.98, 5.09, 2.19], [8.24, 6.9, 2.11]], "Zr": [[8.8, 10.17, 7.46], [11.87, 0.97, 9.73], [3.98, 8.59, 5.89], [9.52, 0.52, 7.43], [3.28, 5.57, 5.54], [9.76, 8.21, 9.69], [0.77, 3.76, 1.19], [6.12, 2.17, 2.17], [3.86, 8.46, 11.01], [2.84, 6.13, 0.56], [4.3, 9.65, 1.14], [11.38, 7.57, 2.13], [9.87, 3.29, 8.41], [11.47, 8.48, 7.32], [0.39, 9.0, 9.95], [8.4, 1.26, 4.15], [11.41, 9.78, 4.49], [4.89, 5.06, 10.64], [1.22, 10.01, 6.23], [4.9, 7.23, 8.41], [1.17, 8.71, 0.28], [5.63, 4.59, 7.39], [7.94, 5.58, 9.4], [0.26, 1.36, 6.93], [1.9, 7.19, 7.78], [9.19, 1.73, 10.95], [9.14, 7.69, 4.98], [1.76, 1.1, 11.96], [1.76, 9.02, 3.3], [10.37, 4.76, 1.12], [6.59, 11.74, 2.84], [8.05, 12.07, 0.28], [6.31, 12.03, 6.12], [8.39, 4.19, 3.42], [3.04, 1.13, 2.76], [4.04, 10.92, 3.96], [7.06, 0.17, 9.24], [10.61, 9.59, 12.49], [4.18, 7.18, 3.13], [0.64, 2.75, 4.24], [3.37, 4.01, 2.87], [11.08, 5.3, 4.33], [5.83, 7.02, 0.19], [3.0, 12.38, 6.48], [0.42, 4.59, 6.73], [5.65, 10.98, 11.4], [0.14, 3.87, 9.81], [5.88, 10.12, 8.39], [1.13, 5.85, 3.13], [7.56, 4.4, 12.41]]}}, "density": {"method": "The volume that VASP's r²SCAN gave after the learned potential's quench.", "known_error": "Against 31 measured amorphous metals it was 3% high on average, and its root-mean-square error in a change was 9%.", "g_per_cm3": 5.68}, "resistivity": {"method": "Calculated by the Kubo–Greenwood formula, in r²SCAN without spin, by our plane-wave PAW DFT code, at 500 eV on a shifted 3×3×3 mesh. The formula's delta function is broadened to a half-width of 0.1 eV at 1/e of its height. The conductivity is averaged over the axes. The structure is VASP's relaxed one, with no thermal motion, so the temperature enters only by the Fermi function. Spin–orbit coupling, localisation beyond the cell, and a real sample's impurities, voids and surfaces are left out.", "known_error": "It narrowly missed our bar on 93 measured amorphous metals with under 40% of Mn, Fe and Co. It was about 10% low on average, and the root-mean-square error of the logarithm was 26% (32% among films), against 53% for one constant. By a split made afterwards, the 71 that are based on transition metals give 21% against 28%, with 83% of clearly different pairs in the right order, where our bar is 85%. All ten that measure over 300 µΩ cm came out at 0.4 to 0.7 of that. Only one of the 93 held nitrogen, and none was a boride or phosphide of an early transition metal.", "at_300_k_microohm_cm": 153.0, "at_other_broadenings_microohm_cm": {"0.05 eV": 157.0, "0.2 eV": 150.0, "0.4 eV": 147.0}, "notes_on_the_results": {"cautions": ["Among the checked alloys that were calculated at 100 to 200 µΩ cm, one constant did as well as this method (22%), so a small difference from another such alloy may not be real."]}}, "density_of_states": {"method": "Our sums over the same levels, in r²SCAN without spin, by our plane-wave PAW DFT code, each broadened by exp(−x²/s²) with s = 0.15 eV, and counting both spins.", "known_error": "It wasn't checked against measurements. A measured Sommerfeld coefficient is larger than the bare one, by the electrons' coupling to vibrations and spins.", "at_the_fermi_level_per_ev_and_atom": 1.3}, "run_times": ["r²SCAN ground state and Kubo–Greenwood sums in our DFT code (100 atoms): 381 s on 16 vCPUs (AMD EPYC)."]}